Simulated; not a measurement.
{"property": "XPS core-level shifts at a defect", "host": "4H-SiC", "formula": "SiC", "space_group": "P6_3mc", "defect": "Al on a site of Si next to As on a site of Si", "symbol": "Al_Si–As_Si(0)", "charge": 0, "series": ["Core-level shifts of Al in 4H-SiC", "Core-level shifts of As in 4H-SiC", "Core-level shifts of the host's atoms around a guest on a site of Si next to As on a site of Si in 4H-SiC"], "method": "Every value is calculated by DFT, and not measured, in the plane-wave PAW program VASP 6.6.1. The cell has 160 sites, on a lattice from r²SCAN in our DFT code, with one mean-value k-point, a cutoff of 410 eV and the PAW files Al_GW, As_GW, C and Si_GW. The start is the lowest state of this charge in an earlier search of many sites, shapes and spins, in r²SCAN and HSE06. Its relaxation is in the meta-GGA r²SCAN, as a closed shell. That state's bonds, charges and core levels are used to choose at most three atoms, within 5.5 Å of the defect. On that structure, r²SCAN, the screened hybrid HSE06 and the GGA PBEsol give each one's binding energy as the difference of two total energies (ΔSCF), without and with a whole core hole. Its electron leaves the cell, the valence electrons relax, and the atoms and the other core electrons are held. The hole has no spin, and there is no spin–orbit coupling. Such an energy holds a constant of the PAW file, so only its shift is given, from a reference in the same supercell. Our own code aligns each cell with the perfect one by its far atoms' core levels, and takes out the potential of a charged defect's images, as Kumagai and Oba's point charges (Phys. Rev. B 89, 195205) in the crystal's calculated static permittivity. Bader charges are from critic2, with the smooth valence density summed in the whole density's basins, so they can differ from all-electron ones. The warm-ups start from neutral atoms' density, which in a charged cell draws a harmless warning from VASP's mixer (BRMIX).", "definitions": "A positive shift is to a higher binding energy. It's that between two peaks of one sample, with one Fermi level, in the limit of few defects. A defect that moves the Fermi level also moves all the peaks together, which isn't counted. A charged defect's own potential is counted, with no screening by free carriers or by a nearby defect of the other sign. The initial-state part is from the Kohn–Sham core level in the ground state, and the screening part is the rest, which is negative where the electrons screen the hole better than at the reference. The final state is the one that an SCF with a closed shell reached, and there are no satellites, widths or intensities. Few atoms lie beside a dilute defect, so a shift doesn't show that its peak could be seen. A small v is a vacancy.", "lab_check": "This method missed its lab check, whose mark was a mean miss of 25%. On 36 shifts of a host's atom with one or two known bonds changed, r²SCAN's mean miss was 0.63 eV, or 56% of the measured shifts' mean size (59% in HSE06 and 52% in PBEsol). Of the 34 that were measured at 0.3 eV or more, it gave 33 the right sign and 1 almost no shift, but it gave the smaller shift of Si–H in silicon the wrong sign. All are lines of O, C, Si, Ge or As, so no metal's line was checked, and none was measured at a lone defect in a bulk crystal. They are of the same bond at a surface, at an interface or in a film, where its strain, screening and charge differ. Our shift was too large in 13 of the 14 where our defect was charged (mostly O–H), and too small in 15 of the 22 where it was neutral. On 6 shifts between two forms of a guest, mostly in heavily doped or implanted samples, r²SCAN's mean miss was 2.55 eV (89%), with every sign right. Most of that miss is from two shifts in SiO₂ between forms of opposite charge, which it made about 2.5 times too large.", "known_error": "In our tests in r²SCAN, a cell about twice as large moved 35 shifts at 16 charged defects by a mean 0.02 eV (1.5% of their mean size) and at most 0.08, and 12 shifts at 6 neutral ones by a mean 0.04 eV (6%) and at most 0.15, at a deep defect in silicon. A cutoff of 600 eV with harder PAW files for the light elements moved 20 shifts by a mean 0.01 eV (0.7%). Like atoms' core levels in the perfect cells differ by up to 0.04 eV, and mostly by under 0.01, so a shift of under 0.1 eV means little. Searching 61 defects again, with three times the random moves, found a lower state at 7 of their 183 stable charges (4%).", "notes": ["In our tests on a few gas molecules, the frozen core of this PAW file for Al put two Al 2p shifts a mean 0.15 eV (12%) off all-electron ΔSCF's in PySCF.", "This PAW file for As freezes the shallow 3d shell that holds the hole, which can put its shifts off, above all beside O or F. "], "lines": [{"line": "Al 2p", "atom": "Al1", "which": "the defect's own Al", "neighbours_in_r²SCAN": "4 C at 1.97 to 1.99 Å", "Bader_charge_in_r²SCAN_e": 2.3, "against": "the line of Al_Si(-1) in the same crystal", "shift_eV": {"r²SCAN": 0.42, "HSE06": 0.43, "PBEsol": 0.41}, "agreement_between_methods": "The three methods agree on the sign. They span 0.02 eV, or 5% of their mean size.", "parts_in_r²SCAN_eV": {"initial_state": 0.42, "screening": 0.0}, "alignment_and_images_included_in_r²SCAN_eV": 0.35, "reference_sites_in_r²SCAN": [{"neighbours": "4 C at 1.97 to 1.98 Å", "Bader_charge_e": 2.29}]}, {"line": "As 3d", "atom": "As2", "which": "the defect's own As", "neighbours_in_r²SCAN": "4 C at 1.89 to 1.93 Å", "Bader_charge_in_r²SCAN_e": 1.34, "against": "the line of As_Si(+1) in the same crystal", "shift_eV": {"r²SCAN": -0.48, "HSE06": -0.48, "PBEsol": -0.47}, "agreement_between_methods": "The three methods agree on the sign. They span 0.01 eV, or 2% of their mean size.", "parts_in_r²SCAN_eV": {"initial_state": -0.48, "screening": 0.0}, "alignment_and_images_included_in_r²SCAN_eV": -0.35, "reference_sites_in_r²SCAN": [{"neighbours": "4 C at 1.92 Å", "Bader_charge_e": 1.34}]}, {"line": "C 1s", "atom": "C3", "which": "the C whose bonds the defect changes most, or one of several such, which is on or near a site of its own, 1.9 Å from the nearest part of the defect", "neighbours_in_r²SCAN": "2 Si at 1.87 Å, 1 As at 1.89 Å and 1 Al at 1.99 Å", "Bader_charge_in_r²SCAN_e": -2.27, "against": "the line of C on the same kind of site in the perfect crystal", "shift_eV": {"r²SCAN": 0.1, "HSE06": 0.11, "PBEsol": 0.1}, "shift_from_the_mean_line_of_all_its_sites_eV": {"r²SCAN": 0.13, "HSE06": 0.14, "PBEsol": 0.13}, "agreement_between_methods": "The three methods don't settle the sign, as at least one is within 0.1 eV of zero. They span 0.01 eV, or 10% of their mean size.", "parts_in_r²SCAN_eV": {"initial_state": 0.18, "screening": -0.08}, "alignment_and_images_included_in_r²SCAN_eV": -0.01, "reference_sites_in_r²SCAN": [{"share": 0.5, "neighbours": "4 Si at 1.88 to 1.90 Å", "Bader_charge_e": -2.73, "shift_from_the_mean_eV": -0.03}, {"is_this_atom's": true, "share": 0.5, "neighbours": "4 Si at 1.89 Å", "Bader_charge_e": -2.73, "shift_from_the_mean_eV": 0.03}]}], "structure_in_r²SCAN": {"shape": "One Al lies on a 4-fold site of Si, with 4 C at 1.97 to 1.99 Å. One As lies on a 4-fold site of Si, with 4 C at 1.89 to 1.93 Å. Those two atoms are 3.11 Å apart. The site of Si that holds Al is of kind 2 of 2, which has 4 C at 1.89 to 1.90 Å in the perfect crystal. The site of Si that holds As is of kind 1 of 2, which has 4 C at 1.88 to 1.89 Å in the perfect crystal.", "largest_force_eV_per_Å": 0.02, "triplet_above_the_closed_shell_at_this_structure_and_k_point_eV": 2.98, "nearest_and_most_shifted_atoms": {"columns": "atom, x, y and z (Å from the defect's middle), Bader charge (e), and initial-state shift (eV; Al 2p, As 3d, C 1s and Si 2p) from its own site in the perfect crystal, or for one of the defect's own atoms from its reference", "rows": ["Al1 0.788 0.454 1.264 +2.30 +0.42", "As2 -0.788 -0.453 -1.264 +1.34 -0.48", "C3 -0.845 -0.488 0.625 -2.27 +0.18", "C4 -2.355 -1.358 -1.929 -2.27 +0.83", "C5 -0.776 1.363 -1.915 -2.25 +0.86", "C6 0.791 -1.352 -1.915 -2.25 +0.86", "C7 2.373 -0.489 0.582 -2.79 -0.72", "C8 0.763 0.439 3.231 -2.79 -0.75", "C9 0.763 2.298 0.582 -2.79 -0.72", "Si10 2.293 3.114 1.233 +2.73 -0.19", "Si11 3.845 0.427 1.234 +2.73 -0.19", "Si12 0.763 2.205 3.771 +2.75 -0.20", "Si13 2.293 -0.444 3.772 +2.75 -0.21", "Si14 2.318 -2.217 1.235 +2.74 -0.18", "Si15 -0.761 3.114 1.234 +2.73 -0.18", "Si16 -0.764 -0.442 3.773 +2.75 -0.17", "C17 -0.778 -0.448 -4.424 -2.73 +0.20"]}, "references": {"Al_Si(-1)": "One Al lies on a 4-fold site of Si, with 4 C at 1.97 to 1.98 Å. The site of Si that holds Al is of kind 2 of 2, which has 4 C at 1.89 to 1.90 Å in the perfect crystal.", "As_Si(+1)": "One As lies on a 4-fold site of Si, with 4 C at 1.92 Å. The site of Si that holds As is of kind 1 of 2, which has 4 C at 1.88 to 1.89 Å in the perfect crystal."}, "primitive_cell_Å": ["3.0779 0.0000 0.0000", "-1.5390 2.6655 0.0000", "0.0000 0.0000 10.0772"], "supercell_matrix": [[0, 4, 0], [2, -1, -1], [-5, -2, 0]], "nearest_image_Å": 12.3}, "run_times": ["r²SCAN relaxation in VASP, with core levels and a triplet's single point, 3 runs (160 atoms): 237 to 716 s each on 16 vCPUs (AMD EPYC, Intel Xeon).", "r²SCAN relaxation of the perfect cell in VASP, with core levels and Bader charges (160 atoms): 369 s on 16 vCPUs (AMD EPYC).", "r²SCAN single point in VASP, and its Bader charges in critic2, 4 runs (160 atoms): 221 to 369 s each on 16 vCPUs (AMD EPYC, Intel Xeon).", "r²SCAN single points without a core hole and with each, in VASP, from a semilocal warm-up, 4 runs (160 atoms): 347 to 752 s each on 16 vCPUs (AMD EPYC, Intel Xeon).", "HSE06 single point without a core hole, in VASP, from a semilocal warm-up, 4 runs (160 atoms): 331 to 800 s each on 16 vCPUs (AMD EPYC, Intel Xeon).", "HSE06 single point with a core hole, in VASP, from a semilocal warm-up, 7 runs (160 atoms): 358 to 774 s each on 16 vCPUs (AMD EPYC, Intel Xeon).", "PBEsol single points without a core hole and with each, in VASP, from a semilocal warm-up, 4 runs (160 atoms): 165 to 827 s each on 16 vCPUs (AMD EPYC, Intel Xeon).", "PBEsol single point without a core hole, in VASP, from a semilocal warm-up (160 atoms): 72 s on 16 vCPUs (AMD EPYC)."]}